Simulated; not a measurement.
{"material": "amorphous Al₆₀Ba₄₀ oxide", "nominal_atomic_percent": {"Al": 26.09, "Ba": 17.39, "O": 56.52}, "how_its_cells_were_made": "The learned potential PET-MAD-S 1.6 cooled 6 melts of about 100 atoms (starting temperature 3400 to 4100 K) at 75 to 91 K/ps, with its pressure corrected to DFT's, to 45% of their starting temperature, and then to 300 K in a few ps. VASP, in r²SCAN+rVV10 without spin, then relaxed each glass's atoms and volume at 0 K. Springs kept the hot anions from pairing. So fast a quench leaves more disorder than a real glass has, and the composition may really crystallise or unmix.", "cell": "Number 4 of 6. One cell's values scatter about the glass's.", "atoms_in_the_cell": {"Al": 26, "Ba": 17, "O": 56}, "structure": {"method": "A learned potential's quench, last relaxed in r²SCAN+rVV10 by our DFT code.", "cubic_cell_side_angstrom": 11.515, "positions_angstrom": {"Al": [[8.56, 7.8, 2.84], [0.19, 2.25, 6.63], [8.88, 2.76, 7.66], [2.43, 4.09, 5.8], [4.52, 6.03, 2.56], [9.19, 8.27, 5.35], [3.7, 3.76, 0.68], [5.65, 5.07, 10.41], [7.6, 1.08, 2.99], [2.64, 7.96, 8.37], [11.16, 1.36, 9.51], [0.44, 7.5, 10.47], [6.25, 8.0, 0.79], [1.81, 5.12, 2.63], [6.19, 10.41, 10.24], [2.72, 1.05, 5.64], [4.12, 10.43, 7.81], [11.05, 9.77, 10.65], [5.88, 8.11, 7.62], [4.52, 5.81, 7.63], [5.07, 1.01, 1.03], [10.44, 5.49, 1.31], [8.54, 10.17, 0.81], [6.49, 6.37, 5.06], [8.4, 5.8, 6.87], [2.74, 11.16, 2.91]], "Ba": [[3.13, 7.46, 4.97], [5.14, 2.29, 9.11], [0.64, 10.35, 7.31], [7.31, 4.33, 1.79], [5.85, 2.78, 5.08], [0.06, 2.2, 1.88], [2.39, 11.45, 11.06], [8.33, 7.68, 9.85], [10.04, 11.51, 4.4], [1.23, 4.14, 10.28], [7.53, 11.13, 7.24], [3.5, 7.61, 11.37], [8.28, 1.83, 11.24], [0.16, 6.04, 7.41], [0.58, 8.72, 2.33], [5.44, 10.03, 3.81], [9.94, 4.27, 4.5]], "O": [[11.35, 11.14, 9.67], [0.91, 1.04, 5.55], [2.04, 3.96, 1.3], [6.29, 6.54, 11.25], [7.22, 0.28, 4.52], [5.22, 11.27, 8.88], [9.54, 1.88, 9.07], [1.72, 6.87, 9.47], [4.05, 11.23, 1.68], [3.88, 2.1, 0.25], [10.2, 9.68, 0.63], [6.58, 9.13, 8.89], [9.72, 6.71, 5.98], [1.08, 8.96, 11.27], [9.08, 6.33, 2.1], [6.17, 1.74, 2.22], [1.2, 11.4, 2.12], [3.49, 0.63, 4.15], [4.3, 7.36, 8.5], [7.53, 7.19, 7.46], [0.7, 1.99, 8.27], [6.0, 0.48, 11.18], [5.6, 4.94, 8.63], [3.87, 4.79, 10.74], [9.85, 3.93, 0.86], [9.82, 8.67, 3.7], [8.47, 11.49, 1.94], [2.4, 4.79, 4.22], [7.55, 5.05, 5.51], [9.23, 4.54, 7.73], [2.9, 9.61, 8.88], [5.34, 6.78, 6.34], [0.36, 1.9, 11.01], [10.79, 8.39, 9.52], [9.5, 9.74, 6.21], [2.72, 9.51, 3.57], [6.57, 3.69, 10.92], [3.06, 11.47, 6.93], [8.0, 10.38, 10.68], [2.81, 6.54, 2.29], [4.78, 4.54, 1.75], [7.57, 7.7, 4.41], [1.67, 8.02, 6.92], [11.31, 6.26, 11.48], [5.28, 7.55, 2.13], [8.74, 2.38, 3.3], [0.08, 5.38, 2.66], [9.96, 2.14, 6.34], [3.0, 5.26, 7.0], [5.1, 9.44, 6.65], [7.73, 8.7, 1.53], [5.36, 5.63, 4.01], [3.38, 2.65, 6.05], [5.47, 9.23, 11.38], [0.69, 3.86, 6.14], [7.23, 2.22, 7.4]]}}, "density": {"method": "The volume that VASP's r²SCAN+rVV10 gave after the learned potential's quench.", "known_error": "It was 4% from the measured density (root mean square) in 45 oxide glasses and dense films.", "g_per_cm3": 4.28}, "thermal_conductivity": {"method": "Calculated by the harmonic theory of Allen and Feldman, in r²SCAN+rVV10 without spin, by our plane-wave PAW DFT code. That relaxed the cell's atoms again at its volume, to 0.003 eV/Å, and found its force constants by perturbation theory, at 500 eV and Γ. They were interpolated to 4×4×4 wavevectors, with the long-ranged forces of the Born charges. A mode's diffusivity sums its couplings to the others by the heat flux, and we gave that sum's delta function a Gaussian's standard deviation of 1.1 meV, which is four spacings of the lower half of the modes. The modes have Bose–Einstein statistics, and the structure is frozen at every temperature. Anharmonicity, the long free paths of sound waves, any electrons' heat and a film's interfaces are left out.", "known_error": "It usually reads low, and it failed its check on films. For about 55 bulk oxide glasses at room temperature, it gave a median 0.8 of the measured value, and 0.65 to 1.1 for eight in ten. About a quarter of those were measured as diffusivities, which we multiplied by our own heat capacities. For 19 oxide and nitride films the median was 0.8 too, but that range was 0.5 to 1.6, and it predicted the changes between one laboratory's films no better than assuming none. In–Zn and In–Ga–Zn oxides read 0.45 to 0.75, and no oxide of Hf or Zr could be checked. Other temperatures are nearly unchecked, and the cold values can be much lower still, as Si₃N₄'s was at 100 K.", "cautions": ["Some of these results are doubtful; see the notes after them."], "at_300_k_w_per_m_k": 0.676, "along_x_y_and_z_at_300_k_w_per_m_k": [0.635, 0.729, 0.663], "by_temperature_w_per_m_k": {"100 K": 0.364, "150 K": 0.487, "200 K": 0.573, "250 K": 0.633, "300 K": 0.676, "400 K": 0.73, "500 K": 0.76, "600 K": 0.779}, "notes_on_the_results": {"cautions": ["In this cell, some interpolated modes away from Γ are imaginary, and are left out."]}}, "dielectric_response": {"method": "Perturbation theory in r²SCAN+rVV10 by our DFT code, on a shifted 2×2×2 mesh, with the ions' part from the harmonic modes at Γ. One soft mode can dominate that part in a cell.", "known_error": "These weren't themselves checked against measurements. In 356 oxide cells both constants were a median 2% above those of a method in VASP, whose static constant erred by about 25% against measured oxides. That one was 1.6 to 1.8 times too high for five of nine films with much La or Zr, and only 0.4 to 0.6 of the four highest measured constants, those of Nb₂O₅, SrTa₂O₆, LaLuO₃ and a bismuth borate.", "electronic_dielectric_constant": 3.04, "static_dielectric_constant": 13.0, "mean_born_charges_e": {"Al": 2.53, "Ba": 2.63, "O": -1.97}}, "run_times": ["r²SCAN+rVV10 relaxation, perturbation theory with a field and Allen–Feldman sums in our DFT code (99 atoms): 458 s on 16 vCPUs (AMD EPYC)."]}